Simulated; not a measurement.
{"formula": "ZnS", "space_group": "P3m1", "property": "refractive index and optical absorption", "method": {"name": "r²SCAN by independent particles, moved to HSE06's gap, without excitons, local fields, phonons or spin–orbit coupling", "program": "dft", "known_error": "In our tests on 54 crystals with direct gaps over 1.2 eV, it missed the refractive index measured below the gap by 3% on average, while Abbe numbers were about a quarter too high, and absorption near the edge was often only half the measured."}, "notes": ["The onsets share the error of HSE06's gap. In our tests on 150 semiconductors to which it gave 1 to 4 eV, HSE06 missed the measured gap by 0.3 eV on average, and was up to about 1 eV too narrow in ionic ones.", "The remaining notes are on the crystal's structure and ground state.", "The gap in r²SCAN is typically 20 to 30% too narrow, by our tests."], "values": {"refractive_index_at_long_wavelengths": 2.28, "electronic_permittivity": 5.21, "refractive_index_at_589_nm": 2.37, "birefringence_at_long_wavelengths": 0.003, "birefringence_at_589_nm": 0.003, "abbe_number": 20, "onset_of_direct_absorption_at_1_per_μm_eV": 3.41, "onset_above_band_gap_eV": 0.03, "onset_of_direct_absorption_at_10_per_μm_eV": 4.58, "direct_absorption_at_589_nm_per_μm": 0, "efficiency_of_an_ideal_solar_cell_0.5_μm_thick_by_direct_absorption_percent": 1.6}, "measured": ["Measured on ZnS (zinc blende, F-43m): electronic permittivity 5.1.", "Measured on ZnS (cubic, F-43m): electronic permittivity 5.13.", "Measured on ZnS (phase not stated): electronic permittivity 5.2.", "Measured on ZnS (phase not stated): refractive index 2.35 (visible to near-IR).", "Measured on ZnS (cubic, F-43m): refractive index 2.4 (at 632 nm, 298 K).", "Measured on ZnS (phase not stated): refractive index 2.356 (298 K).", "Measured on ZnS (wurtzite, P63mc): size of the birefringence 0.004 (single crystal, at 1400 nm).", "Measured on ZnS (wurtzite, P63mc): size of the birefringence 0.02."], "structure": {"cell": {"a": 3.81, "c": 74.709}, "sites": [["Zn", "1a", 0, 0, 0], ["Zn", "1a", 0, 0, 0.0834], ["Zn", "1a", 0, 0, 0.1668], ["Zn", "1a", 0, 0, 0.2502], ["Zn", "1a", 0, 0, 0.3752], ["Zn", "1a", 0, 0, 0.5002], ["Zn", "1a", 0, 0, 0.6252], ["Zn", "1a", 0, 0, 0.7501], ["Zn", "1a", 0, 0, 0.8751], ["Zn", "1b", "1/3", "2/3", 0.0417], ["Zn", "1b", "1/3", "2/3", 0.2085], ["Zn", "1b", "1/3", "2/3", 0.3335], ["Zn", "1b", "1/3", "2/3", 0.4169], ["Zn", "1b", "1/3", "2/3", 0.5419], ["Zn", "1b", "1/3", "2/3", 0.6668], ["Zn", "1b", "1/3", "2/3", 0.7918], ["Zn", "1b", "1/3", "2/3", 0.9167], ["Zn", "1c", "2/3", "1/3", 0.1251], ["Zn", "1c", "2/3", "1/3", 0.2919], ["Zn", "1c", "2/3", "1/3", 0.4586], ["Zn", "1c", "2/3", "1/3", 0.5835], ["Zn", "1c", "2/3", "1/3", 0.7085], ["Zn", "1c", "2/3", "1/3", 0.8334], ["Zn", "1c", "2/3", "1/3", 0.9584], ["S", "1a", 0, 0, 0.0522], ["S", "1a", 0, 0, 0.1356], ["S", "1a", 0, 0, 0.219], ["S", "1a", 0, 0, 0.3439], ["S", "1a", 0, 0, 0.469], ["S", "1a", 0, 0, 0.5939], ["S", "1a", 0, 0, 0.7189], ["S", "1a", 0, 0, 0.8438], ["S", "1a", 0, 0, 0.9688], ["S", "1b", "1/3", "2/3", 0.0104], ["S", "1b", "1/3", "2/3", 0.1772], ["S", "1b", "1/3", "2/3", 0.3023], ["S", "1b", "1/3", "2/3", 0.3857], ["S", "1b", "1/3", "2/3", 0.5106], ["S", "1b", "1/3", "2/3", 0.6356], ["S", "1b", "1/3", "2/3", 0.7605], ["S", "1b", "1/3", "2/3", 0.8855], ["S", "1c", "2/3", "1/3", 0.0938], ["S", "1c", "2/3", "1/3", 0.2606], ["S", "1c", "2/3", "1/3", 0.4273], ["S", "1c", "2/3", "1/3", 0.5523], ["S", "1c", "2/3", "1/3", 0.6772], ["S", "1c", "2/3", "1/3", 0.8022], ["S", "1c", "2/3", "1/3", 0.9271]], "relaxed_in": "r²SCAN", "starting_structure": "a calculated one from the Materials Project"}, "ground_state": {"method": "r²SCAN", "program": "dft", "energy_above_hull_meV_per_atom": 0, "magnetic_order": "none"}, "notes_on_the_results": {"notes": ["Every transition is moved up by 0.67 eV, which makes the least direct gap 3.38 eV, as in HSE06. That is also its band gap.", "The transition across r²SCAN's least direct gap, at Γ, is allowed: its Kane energy 2|p|²/m is 11.03 eV, as a mean over polarisations. That is summed over the 7 transitions within about 0.03 eV of the lowest.", "The polarisations' onsets lie close together: their spread, from where one reaches 1 per μm to where all do, is 0.01 eV.", "Up to 10 eV, the mean ε₂, smoothed by 0.1 eV, has peaks of 16 at 7.1 eV and 8.9 at 8.6 eV."]}, "run_times": {"this_property": ["HSE06 single point (48 atoms, 25 k-points): 51 s on 32 vCPUs (Intel Xeon).", "r²SCAN single point with independent-particle optics (48 atoms, 64 k-points, 397 bands, k·p interpolation between the k-points): 2.6 min on 16 vCPUs (Intel Xeon).", "r²SCAN single point with independent-particle optics (48 atoms, 64 k-points, 1 k-point for the optics, 85 empty bands): 65 s on 16 vCPUs (Intel Xeon).", "Together these used 86 vCPU-minutes."]}}